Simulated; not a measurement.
{"formula": "Ga3AlSb4", "space_group": "P-43m", "property": "point defect", "of": {"defect": "Mg on Ga's site"}, "method": {"name": "HSE06 supercell at one k-point, with the atoms held where r²SCAN+rVV10 left them after a search in PBEsol, and corrected for its size", "program": "VASP 6.6.1, with our DFT code for the band gap and the permittivities, and pydefect 0.10.1 for the correction", "known_error": "Only two deep acceptors' levels were checked, which were 0.06 and 0.13 eV deeper than measured."}, "notes": ["Charges from +1 to −1 were calculated, in a supercell of 48 atoms whose images lie 10.6 Å apart. There, at one mean-value k-point, away from Γ, VASP relaxed six defect structures with PBEsol, and then, with r²SCAN+rVV10, the best at each charge that the defect held. A relaxation stops, often at its first step in the second functional, once it is predicted to gain under 4 meV more in the first or 8 meV in the second, and that gain is counted. One that runs out of steps may have up to 50 meV left. The size correction (after Kumagai and Oba) uses a static permittivity of 14.8.", "Only the nearest neighbours are listed, so longer bonds may be left out.", "A shallow level's depth isn't the hybrid's own, since the model takes its mass and permittivity from the study in r²SCAN.", "The remaining notes are on the crystal's structure and ground state.", "Without spin–orbit coupling, a narrow gap in r²SCAN+rVV10 of a compound of Sb, Te, Hg or Tl can be too wide as well as too narrow.", "With spin–orbit coupling a gap in r²SCAN+rVV10 is usually too narrow, so it needn't be nearer the real one than the gap without."], "caution": "Some of these results are doubtful; see the notes after them.", "values": {"host_band_gap_eV": 1.06, "stable_charges": [0, -1], "transition_levels": [{"charges": "0/-1", "above_valence_band_eV": 0.02, "below_conduction_band_eV": 1.04, "kind": "shallow acceptor"}]}, "structure": {"cell": {"a": 6.119}, "sites": [["Ga", "3c", 0, 0.5, 0.5], ["Al", "1a", 0, 0, 0], ["Sb", "4e", 0.2507, 0.2507, 0.2507]], "relaxed_in": "r²SCAN+rVV10", "starting_structure": "an ordered model of a disordered alloy, made by putting other elements into a structure from the Materials Project or the Crystallography Open Database and relaxing it with the learned potential PET-OMat"}, "ground_state": {"method": "r²SCAN+rVV10", "program": "our DFT code", "energy_above_hull_meV_per_atom": 2, "magnetic_order": "none"}, "notes_on_the_results": {"notes": ["VASP then ran HSE06 on two of the defect's structures and on the perfect cell, with the atoms held. Those are the states that were stable in r²SCAN or might become so, and the hybrid hasn't tested any other charge. The valence-band top is the perfect cell's highest level, moved by r²SCAN's step from its k-point to the true top, and the gap of 1.1 eV is HSE06's by our DFT code. These values leave out spin–orbit coupling, which narrows the ground state's gap by 0.22 eV.", "As the Fermi level rises through the gap, the defect's charge goes from 0 to −1. (0/−1) is shallow: no deeper state of its hole was found, and a hydrogen-like model with a calculated band mass of 0.37 free-electron masses binds it by roughly 0.023 eV. No positive state was found to be stable in the gap.", "Counting from the valence-band top, the study from r²SCAN+rVV10's energies, in the same gap, has (0/−1) shallow, about 0.023 eV from the valence-band top by a hydrogen-like model.", "At a charge of −1, it has 4 Sb at 2.73 Å, where Ga had 4 Sb at 2.65 Å.", "In HSE06 some of the charge is in a band at a charge of 0, so that state is left out.", "These further numbers aren't settled. A state at a charge of 0 isn't counted, since some of the charge is in a band. If it is counted, then by HSE06's own states, at 0 and −1, (0/−1) lies 0.35 eV inside the valence band. The energy of so spread a hole depends on the cell. At its one k-point, the perfect crystal's highest filled level lies 0.69 eV below the valence-band top, and the hole gains up to 0.10 eV by exchange with itself."]}, "run_times": {"this_property": ["Our DFT code, r²SCAN single point, 2 runs (8 atoms): 6 s (54 k-points) and 10 s (256 k-points) on 4 vCPUs (AMD EPYC).", "Our DFT code, r²SCAN single point with band energies, 3 runs (8 atoms, 5×5×5 k-mesh): from 6 s (bands at 4 k-points) to 12 s (bands at 36 k-points) on 4 vCPUs (AMD EPYC), summing to 27 s.", "Our DFT code, HSE06 single point with band energies (8 atoms, 5×5×5 k-mesh, bands at 2 k-points): 44 s on 16 vCPUs (AMD EPYC).", "Our DFT code, r²SCAN DFPT Γ-point phonons, permittivity and Born charges with their ground state (8 atoms, 256 k-points, 256-point k-mesh for the density and further k-points of its own for the field's response): 49 s on 16 vCPUs (AMD EPYC).", "pydefect, finite-size charge corrections, 6 runs: 2 s each on 4 vCPUs, summing to 12 s.", "Its runs, timed or not, include those on the perfect crystal, and the semilocal search for the defect's structures."]}}